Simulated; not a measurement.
{"fragment": "MoH", "formula": "MoH", "face": "hexagonal MoSi₂(10-11)", "about": "Part of a network of reactions for the thermal atomic layer deposition of MoSi2 on itself. The slab was cut from the crystal at rev-vdW-DF2's lattice (a = 4.612, c = 6.600 Å), and is 6.8 Å thick, with its lowest 45% of atoms held and Si outermost. In rev-vdW-DF2 it had the lowest surface energy, by only 0.7%, of 24 endings of 6 low-index faces that aren't polar, each in its smallest cell, at chemical potentials midway between those of the film's equilibria with its two neighbouring solids. In rev-vdW-DF2's tests of this slab with Cl, CO and an adatom, a finer k-mesh than the energies' moved an energy of adsorption by up to 0.02 eV (1.5%), a wider cell (where the site was the same) by 0.02 eV (1.3%), and more held layers by 0.03 eV (2.0%), where the percentages are of those energies' mean size. The solid MoSi2 of a cycle's reactions is the usual form, against which this one's static energy is +0.028 eV an atom in rev-vdW-DF2. The film is taken to be this form of the crystal, though it may grow in another, or be amorphous.", "method": "Plane-wave PAW DFT. rev-vdW-DF2 made the structures and vibrations, from starts that learned potentials proposed, and r²SCAN+rVV10, optB88-vdW and RPBE are single points on those structures. optB88-vdW is close kin to rev-vdW-DF2, so their agreement shows little, and RPBE has no dispersion, so it binds large fragments too weakly. A star marks what is adsorbed. Each fragment is alone in its cell on a clean face, where a film that grows is crowded and rough. Energies are electronic, with no zero-point energy unless they say so. The slab is Mo18Si42, with its lowest 27 atoms held, in a cell of 1.07 nm² by 22.5 Å, with a dipole correction. Its k-mesh is 2×2 shifted for structures and 3×3 for energies, which are extrapolated from a Gaussian smearing of 0.2 eV. Each energy had a search for lower electronic states. rev-vdW-DF2's also tested for a magnet, and the other methods have spin only where it found one. Free molecules and solids were relaxed in rev-vdW-DF2 too, in cells and meshes of their own, and each method has one cutoff for them and the slab. Atoms count as bonded within 1.22 times the sum of their covalent radii plus 0.1 Å, and hollows of different stacking aren't told apart. Wavenumbers are with the slab held still, so by the reduced mass the stretch of a bond to one of its atoms is too low, by up to about half where that atom is much the lighter.", "search": "The learned potential PET-MAD relaxed 32 starts, which were made by docking it at random sites. It then tried 16 changes to the lowest. Another learned potential relaxed 48 more starts. DFT relaxed 5 of the proposed structures.", "known_errors": ["Against 9 binding energies of H, O and small molecules on Ru, Rh and Ir, derived from measurements, the mean absolute error was 0.33 eV (29% of the mean size) in rev-vdW-DF2, 0.49 (43%) in r²SCAN+rVV10, 0.33 (29%) in optB88-vdW and 0.29 (25%) in RPBE. In rev-vdW-DF2, all of them were too strong. RPBE's error is mostly that of NH₃ and two alkanes, which it binds too weakly or not at all. In rev-vdW-DF2, 7 differences between them of over 0.2 eV (0.61 on average) were 25% off, and 100% had the right sign. So rev-vdW-DF2 missed our pass mark (0.2 eV and 25%, with differences under 50% off and 85% right in sign). Trends between faces are barely tested. No measured case had a halogen, a precursor or a large ligand, or was on Mo or a compound.", "In all 26 whole reactions that were checked against tabulated enthalpies (of metal halides, carbonyls and RuO₄), all four methods put the way from the gaseous precursor to the film too far uphill, by a mean 1.6 to 1.9 eV a molecule (47% to 57% of the mean size). Their spread doesn't show this error, and how it's shared among the steps is unknown.", "A random 75 early fragments were searched again, about three times as hard and from another seed. In rev-vdW-DF2 that found a state over 0.1 eV lower (3% of a mean formation energy) in 6 of them, by at most 0.8 eV. The larger ones among them had had about 50 to 65 starts on PET-MAD, where later ones have 112."], "first_starts_that_became_something_else_on_PET-MAD": {"Mo* + H*": 1}, "formation_energy_eV": {"reaction": "Mo(solid) + 0.5 H2(g) → MoH*", "rev-vdW-DF2": 0.84, "r²SCAN+rVV10": 0.7, "optB88-vdW": 0.8, "RPBE": 0.75, "range": "0.14 eV, 18% of their mean size (0.14 eV without RPBE)", "signs": "agree"}, "in_rev-vdW-DF2": {"bonded": "Mo to 1 Mo and 4 Si", "bonds_to_the_slab_Å": {"Mo1–Si(s)": [2.35, 2.4, 2.45, 3.14], "Mo1–Mo(s)": [2.58]}, "own_bonds_Å": {"Mo1–H2": 1.75}, "bader_charge_e": 0.01, "bader_charges_e": {"Mo1": 0.39, "H2": -0.38}, "work_function_eV": {"clean": 5.07, "with_it": 5.17}, "d_band_centre_of_the_bonded_atoms_when_clean_eV": -0.1, "largest_move_of_a_slab_atom_Å": 0.38, "wavenumbers_cm-1": "131 183 215 452 488 1735", "poses_and_their_eV_above_it_on_the_structures_mesh": [["Mo to 1 Mo and 4 Si", 0.0], ["Mo to 1 Mo and 4 Si; H to 1 Si", 0.2], ["Mo to 2 Mo and 3 Si; H to 1 Mo", 0.21]], "structure_Å": "Mo1 0.00 0.00 0.79; H2 0.73 0.21 2.36; Mo(s) 1.59 -0.55 -1.17; Si(s) -0.31 1.28 -1.22; Si(s) -2.34 -0.02 0.07; Si(s) 2.59 1.61 0.04; Si(s) -0.60 -2.16 0.09"}, "run_times": ["a search for a fragment's poses with the learned potential PET-MAD (62 atoms): 172 s on 16 vCPUs (Intel Xeon).", "relaxations with a learned potential, and not DFT (62 atoms): 5 s on one shared H100.", "rev-vdW-DF2 relaxation of a slab, 6 runs (60 to 62 atoms): 35 to 86 s each on 16 vCPUs (AMD EPYC, Intel Xeon).", "rev-vdW-DF2 single point on a slab, with a search for lower electronic states, 3 runs (60 to 62 atoms): 17 to 406 s each on 16 vCPUs (AMD EPYC, Intel Xeon).", "r²SCAN+rVV10 single point on a slab, with a search for lower electronic states, 2 runs (60 to 62 atoms): 61 to 80 s each on 16 vCPUs (AMD EPYC).", "optB88-vdW single point on a slab, with a search for lower electronic states, 2 runs (60 to 62 atoms): 28 to 101 s each on 16 vCPUs (Intel Xeon).", "RPBE single point on a slab, with a search for lower electronic states, 2 runs (60 to 62 atoms): 31 to 34 s each on 16 vCPUs (Intel Xeon).", "rev-vdW-DF2 force constants of an adsorbate by finite differences in the DFT code (62 atoms): 264 s on 16 vCPUs (Intel Xeon)."]}